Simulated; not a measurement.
{"formula": "LiFeAs2O7", "space_group": "C2", "property": "relaxed structure and formation energy", "method": {"name": "r²SCAN+U (U = 2.5 eV on Fe)", "program": "dft", "known_error": "On oxides and halides with a U in our tests, it missed measured formation enthalpies by 0.03 eV per atom and volumes by 1% on average. Its competing phases and elements may have used any of our builds. Put on one zero, their energies agreed within 0.13 meV per atom in nine of ten, but about one magnetic run in fifty ended in another state."}, "notes": ["A learned potential took the relaxation's first steps, and DFT finished it. No distortion of lower symmetry was looked for, except any that an order of spins or orbitals brings, so the crystal may be unstable against one.", "The hull is built from a list of measured and predicted phases of these elements, in the same method. Most of those were relaxed by a learned potential and then loosely by DFT, which in a few left the potential's cell as it was.", "The energies of the metals with a U, and of O₂, F₂ and Cl₂, each have a shift that is fitted to measured formation enthalpies.", "A label such as O1 counts that element's sites, in the structure's order.", "The formation energy is relative to bcc Li, Fe's fitted energy, black As (not its usual form) and O₂'s fitted energy.", "Our list of phases has no other structure of this formula, so none was compared.", "Its gap is called direct or indirect in the zone of the magnetic cell, which is twice as large as the crystal's primitive cell and folds its bands.", "In our tests on oxides, the gap in r²SCAN with a U missed measured ones by 0.5 eV on average, and was about as often too wide as too narrow.", "r²SCAN+U can choose the wrong magnetic order, or give one to a crystal that really has none."], "values": {"formation_energy_eV_per_atom": -1.677, "energy_above_hull_meV_per_atom": 0, "band_gap_eV": 3.17, "gap_is_direct": false, "least_direct_gap_eV": 3.18, "density_g_per_cm3": 4.19, "volume_Å3_per_atom": 11.68, "magnetic_order": "antiferromagnetic", "kind_of_order_is_decided_in_this_method": true, "net_moment_μB_per_formula_unit": 0.0, "dimensions_of_bonding": 3, "is_polar": true, "nearest_neighbours_Å": {"As–O": 1.66, "Fe–O": 1.95, "Li–O": 2.05}, "neighbours": {"Li": "6 O (2 at 2.05, 2 at 2.09 and 2 at 2.79 Å) [2 more O at 2.93 Å]", "Fe": "6 O (2 at 1.95, 2 at 2.02 and 2 at 2.06 Å) [FeO₆ octahedron, angles 82 to 102°]", "As": "4 O (1 at 1.66, 2 at 1.68 and 1 at 1.75 Å) [AsO₄ tetrahedron, angles 98 to 119°]", "O1": "2 As at 1.75 Å (135° apart)", "O2 and O4": "1 As at 1.68 Å, 1 Fe at 2.02 to 2.06 Å and 1 Li at 2.05 to 2.09 Å", "O3": "1 As at 1.66 Å, 1 Fe at 1.95 Å (As–O–Fe 154°) and 1 Li at 2.79 Å"}, "shortest_distances_of_other_pairs_Å": {"Li–Fe": 3.13}, "lowest_mixture_of_other_formulas": [{"formula": "FeAsO4", "space_group": "Pbcn", "share_of_atoms": 0.545, "formation_energy_eV_per_atom": -1.542, "structure_is_from": "our own calculations"}, {"formula": "LiAsO3", "space_group": "R-3", "share_of_atoms": 0.455, "formation_energy_eV_per_atom": -1.805, "structure_is_from": "the Materials Project"}], "energy_above_that_mixture_meV_per_atom": -15}, "structure": {"cell": {"a": 6.698, "b": 8.316, "c": 4.759, "beta": 104.14}, "sites": [["Li", "2a", 0, 0, 0], ["Fe", "2a", 0, 0.6231, 0], ["As", "4c", 0.2164, 0.2864, 0.4078], ["O", "2b", 0, 0.2065, 0.5], ["O", "4c", 0.1073, 0.8063, 0.2759], ["O", "4c", 0.169, 0.4666, 0.2564], ["O", "4c", 0.251, 0.6429, 0.8251]], "relaxed_in": "r²SCAN+U (U = 2.5 eV on Fe)", "before_relaxation": {"source": "a calculated one from the Materials Project", "space_group": "C2", "cell": {"a": 6.786, "b": 8.416, "c": 4.829, "beta": 103.96}, "sites": [["Li", "2a", 0, 0, 0], ["Fe", "2a", 0, 0.621, 0], ["As", "4c", 0.218, 0.2853, 0.4086], ["O", "2b", 0, 0.2026, 0.5], ["O", "4c", 0.1058, 0.8049, 0.2727], ["O", "4c", 0.1702, 0.4663, 0.2552], ["O", "4c", 0.2492, 0.6402, 0.8236]]}}, "notes_on_the_results": {"notes": ["Through its 6 O, Li shares edges with 3 Fe, and corners with 6 As. Through its 6 O, Fe shares edges with 3 Li, and corners with 6 As. Through its 4 O, As shares corners with 3 Li, 3 Fe and 1 As (As–O–As 135°).", "The FeAsO₄ in the mixture lies 3 meV per atom below a measured form, which is in space group P2_1/c (COD 1544550).", "The relaxed crystal is itself among the listed phases, one from the Materials Project, and the Materials Project or the COD lists a sample in its space group.", "Occupations of the d shells' natural orbitals, out of 1 for each spin, with U = 2.5 eV on Fe: Fe, majority 1.00 × 2, 0.99 × 3 and minority 0.23, 0.22, 0.09 × 2, 0.08."]}, "run_times": {"relaxation_and_ground_state": ["r²SCAN+U single point, 9 runs: from 10 s (11 atoms, 80 k-points, light settings) to 20 s (22 atoms, 40 k-points, spin-polarised, light settings) on 4 vCPUs (AMD EPYC), summing to 2.0 min.", "r²SCAN+U single point, 5 runs (spin-polarised): from 8 s (22 atoms, 48 k-points, light settings) to 20 s (22 atoms, 144 k-points) on 16 vCPUs (AMD EPYC), summing to 61 s.", "r²SCAN+U relaxation (11 atoms, 80 k-points, spin-polarised, 6 steps): 13 s on 16 vCPUs (AMD EPYC).", "r²SCAN+U single point with band energies, 2 runs (22 atoms, 144 k-points, spin-polarised): 30 s (bands at 39 k-points) and 42 s (bands at 75 k-points) on 16 vCPUs (AMD EPYC).", "Together these used 47 vCPU-minutes."]}}